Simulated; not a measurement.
{"step": "HfNI* → HfI* + N*", "face": "HfN(100)", "about": "Part of a network of reactions for the thermal atomic layer deposition of HfN on itself. The slab was cut from the crystal at rev-vdW-DF2's lattice (a = 4.529 Å), and is 6.9 Å thick, with its lowest 50% of atoms held and Hf and N outermost. In rev-vdW-DF2 it had the lowest surface energy of 6 endings with the film's own formula, of 6 low-index faces that aren't polar, each in its smallest cell. In rev-vdW-DF2's tests of this slab with Cl, CO and an adatom, a finer k-mesh than the energies' moved an energy of adsorption by up to 0.02 eV (1.1%), a wider cell (where the site was the same) by 0.01 eV (0.6%), and more held layers by 0.07 eV (3.0%), where the percentages are of those energies' mean size. Its low work function can bring the program's warning of density in the vacuum, but 7.5 Å more vacuum moved the energies of NH₃, NH₂ and Br by at most 0.001 eV (0.1% of their binding). Vibrations are taken on a rigid slab, so by the reduced mass the stretch of a bond to one of its N, other than H's, can be a quarter or more too low.", "method": "Plane-wave PAW DFT in our DFT code. rev-vdW-DF2 made the structures and vibrations, from starts that learned potentials proposed, and r²SCAN+rVV10, optB88-vdW and RPBE are single points on those structures. optB88-vdW is close kin to rev-vdW-DF2, so their agreement shows little, and RPBE has no dispersion, so it binds large fragments too weakly. A star marks what is adsorbed. Each fragment is alone in its cell on a clean face, where a film that grows is crowded and rough. Energies are electronic, with no zero-point energy unless they say so. The slab is Hf40N40, with its lowest 40 atoms held, in a cell of 1.03 nm² by 22.5 Å, with a dipole correction. Its k-mesh is 2×2 shifted for structures and 3×3 for energies, which are extrapolated from a Gaussian smearing of 0.2 eV. Each energy had a search for lower electronic states. rev-vdW-DF2's also tested for a magnet, and the other methods have spin only where it found one. Wavenumbers are with the slab held still, so by the reduced mass the stretch of a bond to one of its atoms is too low, by up to about half where that atom is much the lighter. Reactants and products are each at their lowest found, and apart, from runs that aren't among those timed here. Atoms count as bonded within 1.22 times the sum of their covalent radii plus 0.1 Å, and hollows of different stacking aren't told apart.", "search": "The learned potential PET-MAD began 18 scans and 40 guesses with the bonds half made, and refined the lowest, which it also tried at 24 other places. Another learned potential climbed from 32 copies of the lowest tops. DFT tried 3 of the lowest paths, and a lower one may exist. Moves between sites and conformers are taken to be faster than the step. One calculator jumped between all these structures, which is the likely cause of any warning on its trajectory's energy.", "known_errors": ["Against 15 barriers of small molecules on Ru, Rh, Ir and NiAl, derived from measurements (three are those of functionals that match molecular beams, one of them RPBE), the mean absolute error was 0.41 eV (46% of the mean size) in rev-vdW-DF2, 0.50 (55%) in r²SCAN+rVV10, 0.35 (39%) in optB88-vdW and 0.16 (18%) in RPBE. On average rev-vdW-DF2 put the 7 from the gas 0.56 eV (77%) too low, the 5 splittings on the surface 0.29 eV (31%) too low and the 3 recombinations 0.28 eV (22%) too high. In rev-vdW-DF2, 29 differences between them of over 0.2 eV (0.87 on average) were 58% off, and 86% had the right sign. So rev-vdW-DF2 missed our pass mark (0.2 eV and 25%, with differences under 50% off and 85% right in sign). RPBE met it. Trends between faces are barely tested. No measured case had a halogen, a precursor or a large ligand, or was on Mo or a silicide.", "In all 26 whole reactions that were checked against tabulated enthalpies (of metal halides, carbonyls and RuO₄), all four methods put the way from the gaseous precursor to the film too far uphill, by a mean 1.6 to 1.9 eV a molecule (47% to 57% of the mean size). Their spread doesn't show this error, and how it's shared among the steps is unknown.", "A random 162 steps were searched again on PET-MAD alone, about three times as hard and from another seed. In rev-vdW-DF2 its top was over 0.1 eV lower (about 14% of a typical barrier) in 24, and that much higher in 11. Only 10 of the lower ones were converged saddles that lead to the products, and those were at most 0.5 eV lower.", "As a test of the program alone, VASP made r²SCAN+rVV10 single points on the same structures for 1099 steps of smaller fragments without spin. Its barriers differed from our DFT code's by a mean 0.004 eV (0.6% of their mean size), and by at most 0.03."], "outcome": "The top is a saddle that was converged on DFT's forces, with a negative curvature along its mode. DFT relaxations from its two sides gave the structures before and after it. Those could stop at 0.05 eV/Å, so either may be a shelf and no true minimum.", "top_above_the_reactants_eV": {"rev-vdW-DF2": 3.52, "r²SCAN+rVV10": 3.62, "optB88-vdW": 3.45, "RPBE": 3.59, "range": "0.17 eV, 5% of their mean size (0.17 eV without RPBE)"}, "reaction_energy_eV": {"rev-vdW-DF2": 2.9, "r²SCAN+rVV10": 2.78, "optB88-vdW": 2.82, "RPBE": 2.85, "range": "0.12 eV, 4% of their mean size (0.12 eV without RPBE)", "signs": "agree"}, "rates": {"about": "By transition-state theory, at kT/h over the highest in free energy of the top and the two sides, with no tunnelling, diffusion or count of equivalent paths. Where two fragments meet, a constant is per site, and is to be multiplied by both coverages. The adsorbate's atoms vibrate harmonically on a rigid slab, with imaginary modes and those under 50 cm⁻¹ raised to that, which understates the entropy of what is loosely bound.", "°C": [200, 300, 400], "forward": {"rev-vdW-DF2_zero_point_change_to_the_top_eV": -0.01, "rev-vdW-DF2_prefactor_over_the_top_at_300_°C_per_s": "1.2e+12", "log10_rate_constant_per_s": {"rev-vdW-DF2": [-25.3, -18.8, -14.2], "r²SCAN+rVV10": [-26.3, -19.6, -14.9], "optB88-vdW": [-24.6, -18.2, -13.7], "RPBE": [-26.1, -19.4, -14.7], "range": [1.7, 1.4, 1.2], "range_without_RPBE": [1.7, 1.4, 1.2]}}, "backward": {"rev-vdW-DF2_zero_point_change_to_the_top_eV": 0.0, "rev-vdW-DF2_prefactor_over_the_top_at_300_°C_per_s": "1.1e+12", "log10_rate_constant_per_s": {"rev-vdW-DF2": [5.5, 6.6, 7.5], "r²SCAN+rVV10": [3.2, 4.7, 5.8], "optB88-vdW": [5.4, 6.5, 7.4], "RPBE": [4.2, 5.5, 6.5], "range": [2.3, 1.9, 1.7], "range_without_RPBE": [2.3, 1.9, 1.7]}}}, "in_rev-vdW-DF2": {"apart": {"HfNI*": "Hf to 4 Hf and 1 N; I to 1 Hf; N to 1 Hf", "HfI*": "Hf to 4 Hf and 1 N; I to 1 Hf", "N*": "N to 2 Hf"}, "along_the_path": {"before": {"eV_against_the_top_on_the_structures_mesh": -3.46, "parting_Hf1–N3_Å": 1.91, "bonded": "Hf to 4 Hf and 1 N; I to 1 Hf; N to 1 Hf"}, "top": {"eV_against_the_top_on_the_structures_mesh": 0.0, "parting_Hf1–N3_Å": 3.93, "bonded": "Hf to 4 Hf and 1 N; I to 1 Hf; N to 2 Hf"}, "after": {"eV_against_the_top_on_the_structures_mesh": -0.35, "parting_Hf1–N3_Å": 4.82, "bonded": "Hf to 4 Hf and 1 N; I to 1 Hf; N to 2 Hf"}}, "at_the_top": {"bonds_to_the_slab_Å": {"Hf1–N(s)": [2.1], "Hf1–Hf(s)": [2.78, 2.86, 3.53, 3.66], "I2–Hf(s)": [3.07], "N3–Hf(s)": [2.0, 2.0]}, "own_bonds_Å": {"Hf1–I2": 2.88}, "bader_charge_e": -1.2, "bader_charges_e": {"Hf1": 0.82, "I2": -0.63, "N3": -1.38}, "work_function_eV": {"clean": 2.87, "with_it": 3.71}, "d_band_centre_of_the_bonded_atoms_when_clean_eV": 1.44, "largest_move_of_a_slab_atom_Å": 0.44, "wavenumbers_cm-1": "10i 31 71 104 127 151 291 498 608", "structure_Å": "Hf1 0.00 0.00 1.92; I2 -1.96 -1.83 3.00; N3 3.70 1.31 1.63; Hf(s) -2.91 0.86 -0.13; Hf(s) -1.87 -2.25 -0.04; Hf(s) 0.09 2.00 -0.12; Hf(s) 1.24 -1.38 -0.14; N(s) -0.83 -0.19 0.01; Hf(s) 3.21 2.68 0.26; Hf(s) 4.13 -0.08 0.25"}}, "run_times": ["a search for a fragment's poses with the learned potential PET-MAD (83 atoms): 304 s on 16 vCPUs (AMD EPYC).", "a search for a step's saddles with the learned potential PET-MAD (83 atoms): 706 s on 16 vCPUs (AMD EPYC).", "rev-vdW-DF2 search for a saddle and its ends in our DFT code, with the learned potential PET-MAD choosing the steps, 2 runs (83 atoms): 564 to 2,750 s each on 16 vCPUs (AMD EPYC).", "rev-vdW-DF2 relaxation of a slab in our DFT code (80 atoms): 41 s on 16 vCPUs (AMD EPYC).", "rev-vdW-DF2 single point on a slab in our DFT code, with a search for lower electronic states, 3 runs (80 to 83 atoms): 29 to 501 s each on 16 vCPUs (AMD EPYC, Intel Xeon).", "r²SCAN+rVV10 single point on a slab in our DFT code, with a search for lower electronic states, 2 runs (80 to 83 atoms): 226 to 399 s each on 16 vCPUs (AMD EPYC, Intel Xeon).", "optB88-vdW single point on a slab in our DFT code, with a search for lower electronic states, 2 runs (80 to 83 atoms): 164 to 194 s each on 16 vCPUs (Intel Xeon).", "RPBE single point on a slab in our DFT code, with a search for lower electronic states, 2 runs (80 to 83 atoms): 51 to 188 s each on 16 vCPUs (AMD EPYC, Intel Xeon).", "searches for saddles and their ends with a learned potential, and not DFT (83 atoms): 17 s on one shared H100.", "rev-vdW-DF2 force constants of an adsorbate by finite differences in our DFT code (83 atoms): 522 s on 16 vCPUs (Intel Xeon)."]}